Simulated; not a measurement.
{"formula": "TiS3", "space_group": "Cmcm", "property": "relaxed structure and formation energy", "method": {"name": "r²SCAN+rVV10", "program": "dft", "known_error": "On layered crystals in our tests, it missed measured formation enthalpies by 0.08 eV per atom and volumes by 1.9% on average. Its competing phases and elements may have used one too. Put on one zero, their energies agreed within 0.13 meV per atom in nine of ten, but about one magnetic run in fifty ended in another state."}, "notes": ["A learned potential took the relaxation's first steps, and DFT finished it. No distortion of lower symmetry was looked for, except any that an order of spins or orbitals brings, so the crystal may be unstable against one.", "The hull is built from a list of measured and predicted phases of these elements, in the same method. Most of those were relaxed by a learned potential and then loosely by DFT, which in a few left the potential's cell as it was.", "In our tests the cohesive energies of 22 transition metals missed by 0.4 eV per atom on average, and a compound carries its elements' errors in proportion.", "A label such as S1 counts that element's sites, in the structure's order.", "The formation energy is relative to ω-Ti (lower in r²SCAN+rVV10 than its usual form) and orthorhombic S₈."], "caution": "Some of these results are doubtful; see the notes after them.", "structure": {"cell": {"a": 4.993, "b": 17.749, "c": 3.404}, "sites": [["Ti", "4c", 0, 0.175, 0.25], ["S", "4c", 0, 0.7253, 0.25], ["S", "8g", 0.204, 0.9095, 0.25]], "relaxed_in": "r²SCAN+rVV10", "before_relaxation": {"source": "a calculated one from the Alexandria database", "space_group": "Cmcm", "cell": {"a": 5.026, "b": 19.065, "c": 3.42}, "sites": [["Ti", "4c", 0, 0.1799, 0.25], ["S", "4c", 0, 0.727, 0.25], ["S", "8g", 0.2032, 0.8991, 0.25]]}}, "values": {"formation_energy_eV_per_atom": -1.155, "energy_above_hull_meV_per_atom": 5, "cohesive_energy_eV_per_atom": 4.69, "band_gap_eV": 0.4, "gap_is_direct": true, "least_direct_gap_eV": 0.4, "density_g_per_cm3": 3.17, "volume_Å3_per_atom": 18.85, "magnetic_order": "none", "dimensions_of_bonding": 2, "is_polar": false, "nearest_neighbours_Å": {"S–S": 2.04, "Ti–S": 2.46}, "neighbours": {"Ti": "8 S (2 at 2.46, 4 at 2.49 and 2 at 2.65 Å)", "S1": "4 Ti (2 at 2.46 and 2 at 2.65 Å)", "S2": "1 S at 2.04 Å and 2 Ti at 2.49 Å"}, "shortest_distances_of_other_pairs_Å": {"Ti–Ti": 3.4}, "lowest_mixture_of_other_formulas": [{"formula": "TiS2", "space_group": "P-3m1", "share_of_atoms": 0.75, "formation_energy_eV_per_atom": -1.515, "structure_is_from": "the Materials Project"}, {"formula": "S", "share_of_atoms": 0.25}], "energy_above_that_mixture_meV_per_atom": -19}, "measured": ["Measured on TiS3 (P21/m): band gap 1.07 eV (optical absorption).", "Measured on TiS3 (P21/m): band gap 1.3 eV.", "Measured on TiS3 (P21/m): band gap 0.9 eV (77 K, photocurrent spectroscopy).", "Measured on TiS3 (P21/m): density 3.25 g/cm³ (x-ray).", "Measured on TiS3 (P21/m): density 3.22 g/cm³ (pycnometry).", "Measured on TiS3 (P21/m): optical gap 1.07 eV (at an unstated temperature, from the photocurrent's spectrum, on interconnected ribbons).", "Measured on TiS3 (P21/m): volume 18.12 Å³/atom (293 K, diffraction)."], "notes_on_the_results": {"notes": ["With a gap as narrow as this crystal's, r²SCAN+rVV10 can put the wrong valley lowest, as it does in Ge.", "In a separate calculation of its elastic constants at 0 K, a strain lowered the structure's energy, so it came out mechanically unstable. These values are for it undistorted.", "The strongest bonds, judged by their lengths, form layers, and the shortest contact between those is S–S at 3.64 Å.", "The crystal lies 5 meV per atom above another structure of this formula, a measured one (COD 1520546) in space group P2_1/m. That structure has a formation energy of −1.161 eV per atom and 18.6 Å³ per atom, and is listed with 8 atoms in its primitive cell. On its own mesh of k-points, that structure's gap is 0.5 eV in r²SCAN+rVV10 (a full calculation, which looks between those k-points, may find it up to 1 eV narrower, or closed).", "No lower state came from starting with parallel or opposed spins.", "The band gap is direct, at the zone-boundary point k = (0, 1, 0). Here k is in the reciprocal axes of the conventional cell.", "In r²SCAN+rVV10, a gap as narrow as this crystal's is often half the real one, or less."]}, "run_times": {"relaxation_and_ground_state": ["The learned potential PET-MAD, first guess at the structure, which DFT may not use (8 atoms): 18 s on 4 vCPUs (AMD EPYC).", "r²SCAN+rVV10 single point, 5 runs (8 atoms): from 5 s (80 k-points, light settings) to 11 s (80 k-points, spin-polarised, light settings) on 4 vCPUs, summing to 40 s.", "r²SCAN+rVV10 relaxation (8 atoms, 120 k-points, 8 steps): 13 s on 4 vCPUs (Intel Xeon).", "r²SCAN+rVV10 relaxation (8 atoms, 288 k-points, 4 steps): 7 s on 16 vCPUs (AMD EPYC).", "r²SCAN+rVV10 single point with band energies (8 atoms, 160 k-points, bands at 166 k-points): 7 s on 16 vCPUs (AMD EPYC).", "r²SCAN+rVV10 single point with band energies, 2 runs (8 atoms, 160 k-points): 8 s (bands at 25 k-points) and 13 s (bands at 18 k-points) on 4 vCPUs.", "Together these used 9.9 vCPU-minutes."]}}